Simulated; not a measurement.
{"formula": "Li2NiMnTi2O8", "space_group": "C2/m", "property": "orbital make-up of the electronic states", "method": {"name": "r²SCAN+U (U = 2.4 eV on Ni, 1.7 eV on Mn and 1.4 eV on Ti), with Löwdin's projections of the states", "program": "our DFT code", "known_error": "In our tests on eleven compounds of Cr to Ni, VASP's U, which acts on other orbitals than our DFT code's, gave the d states 1 to 9 points more of the valence edge, in one made the lowest empty state another band's, and moved the d states' centre up by up to 0.4 eV and the anion's p down by up to 0.6 in the five where those were compared, while another choice of orbitals often changes a share by 10 to 60% of itself."}, "notes": ["Our DFT code projects the states on free atoms' orbitals, made orthogonal by Löwdin's method, and our own script averages over energy, so counts and shares are approximate.", "A shell's centre is the mean energy of the middle 80% of its filled states, over all its element's atoms, and its marks are the means around their 10% and 90% points. Its count includes its share of the bonds, so a formally empty shell has one too.", "What a shell has below the lowest energy that is counted, as in the 2s bands of N, O and F, is left out, so its count can be short.", "Energies are from the valence-band top, and states are counted down to −12 eV. A shell may have gaps between its marks, so its centre is a mean and needn't be a level. Weight in a distant band can pull a mark far out, and the centre too.", "The U lowers the filled states of the shell that it acts on and raises the empty ones, so these figures depend on its size.", "The shares of the highest filled and the lowest empty state are means over any states that are degenerate with them. Those within 0.3 eV can differ, since a flatter band nearby can outweigh that state.", "The rest of the states lies in shells that aren't named, such as most elements' outer s, or in no orbital, as between the atoms. Most metals' empty p shells aren't projected on, so their neighbours' counts and shares take in part of that weight.", "The remaining notes are on the crystal's structure and ground state.", "In our tests on oxides, the gap in r²SCAN with a U missed measured ones by 0.5 eV on average, and was about as often too wide as too narrow.", "r²SCAN+U can choose the wrong magnetic order, or give one to a crystal that really has none."], "caution": "The crystal's structure or ground state is in some doubt; see the notes after the results.", "values": {"filled_shells": {"Ni 3d": {"electrons_per_atom": 8.2, "centre_eV": -2.54, "lower_mark_eV": -5.2, "upper_mark_eV": -0.8}, "Mn 3d": {"electrons_per_atom": 4.8, "centre_eV": -4.46, "lower_mark_eV": -6.2, "upper_mark_eV": -1.9}, "Ti 3d": {"electrons_per_atom": 1.9, "centre_eV": -4.05, "lower_mark_eV": -5.5, "upper_mark_eV": -2.3}, "O 2p": {"electrons_per_atom": 5.0, "centre_eV": -3.21, "lower_mark_eV": -5.2, "upper_mark_eV": -1.3}}, "shares_within_0.3_eV_of_the_valence_band_top_percent": {"O 2p": 69, "Ni 3d": 25, "Ti 3d": 3, "Mn 3d": 1, "the rest": 2}, "shares_within_0.3_eV_of_the_conduction_band_bottom_percent": {"Mn 3d": 43, "O 2p": 31, "Ti 3d": 20, "Ni 3d": 1, "the rest": 6}, "shares_of_the_highest_filled_state_percent": {"O 2p": 67, "Ni 3d": 24, "Ti 3d": 7, "Mn 3d": 1, "the rest": 1}, "shares_of_the_lowest_empty_state_percent": {"Mn 3d": 45, "O 2p": 24, "Ti 3d": 22, "the rest": 9}}, "structure": {"cell": {"a": 10.057, "b": 5.913, "c": 5.885, "beta": 124.95}, "sites": [["Li", "4i", 0.377, 0, 0.1403], ["Ni", "2a", 0, 0, 0], ["Mn", "2c", 0, 0, 0.5], ["Ti", "4f", 0.25, 0.25, 0.5], ["O", "4i", 0.236, 0, 0.7158], ["O", "4i", 0.2481, 0, 0.2839], ["O", "8j", 0.0138, 0.2237, 0.2808]], "relaxed_in": "r²SCAN+U (U = 2.4 eV on Ni, 1.7 eV on Mn and 1.4 eV on Ti)", "starting_structure": "a calculated one from the Materials Project"}, "ground_state": {"method": "r²SCAN+U", "program": "our DFT code", "energy_above_hull_meV_per_atom": 30, "magnetic_order": "antiferromagnetic"}, "notes_on_the_results": {"notes": ["The remaining notes are on the crystal's structure and ground state.", "In rougher runs, whose k-points may differ, another magnetic order lies only 2.4 meV per Ni or Mn atom above the one that is given, and has a gap in r²SCAN+U that is about 0.5 eV narrower."]}, "run_times": {"this_property": ["Our DFT code, r²SCAN+U single point with density of states (28 atoms, 75 k-points, 700-point k-mesh for the density of states, spin-polarised): 2.2 min on 16 vCPUs (Intel Xeon)."]}}